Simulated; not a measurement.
{"formula": "CaSnO3", "space_group": "R-3c", "property": "electric field gradients and quadrupole couplings", "method": {"name": "r²SCAN", "program": "dft", "known_error": "In our tests on 74 crystals, 83 quadrupole couplings of various elements lay typically 10% from the measured ones, and within 25% four times in five, though small ones can be far off."}, "notes": ["The gradients are for atoms at rest. Vzz is the tensor's principal value of largest size. A coupling is the size of eQVzz/h, for the isotope's tabulated quadrupole moment Q (Stone, IAEA, INDC(NDS)-0833, 2021).", "Spin–orbit coupling is left out, which can move the gradients at and beside Sn. In our tests it moved some heavy elements' by next to nothing, and Bi's in Bi₂Se₃ by over half.", "The remaining notes are on the crystal's structure and ground state.", "The gap in r²SCAN is typically 20 to 30% too narrow, by our tests."], "structure": {"cell": {"a": 5.639, "c": 13.65}, "sites": [["Ca", "6a", 0, 0, 0.25], ["Sn", "6b", 0, 0, 0], ["O", "18e", 0.4081, 0, 0.25]], "relaxed_in": "r²SCAN", "starting_structure": "a calculated one from the Open Quantum Materials Database"}, "values": {"sites": {"Ca": {"Vzz_1e21_V_per_m2": 4.61, "asymmetry": 0.0, "isotope": "43Ca", "quadrupole_coupling_size_MHz": 4.55, "highest_NQR_line_MHz": 0.975}, "Sn": {"Vzz_1e21_V_per_m2": 1.95, "asymmetry": 0.0}, "O": {"Vzz_1e21_V_per_m2": 8.55, "asymmetry": 0.03, "Vzz_axis": "at 15° to its shortest bond (to Sn)", "isotope": "17O", "quadrupole_coupling_size_MHz": 5.29, "highest_NQR_line_MHz": 1.59}}}, "ground_state": {"method": "r²SCAN", "program": "dft", "energy_above_hull_meV_per_atom": 35, "magnetic_order": "none"}, "notes_on_the_results": {"notes": ["Among the atoms of O, Vzz lies along 3 different directions.", "By Löwdin's projections, O's p orbital along the axis of Vzz holds 1.55 electrons, and the two across it 1.78 each on average. These counts move charge from anions to cations, so they compare only between sites with like neighbours, and to about 0.03 electron. In our tests such counts followed large changes of a gradient, but not always those of about 10%.", "The remaining notes are on the crystal's structure and ground state.", "The crystal lies 35 meV per atom above another structure of this formula, a measured one (COD 9015404) in space group Pnma."]}, "run_times": {"this_property": ["r²SCAN single point with electric field gradients (10 atoms, 7×7×7 k-mesh): 8 s on 4 vCPUs (AMD EPYC).", "r²SCAN single point (10 atoms, 7×7×7 k-mesh): 10 s on 4 vCPUs (AMD EPYC).", "Together these used 72 vCPU-seconds."]}}